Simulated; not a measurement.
{"property": "capture of carriers at a defect's level", "host": "α-quartz SiO₂", "formula": "SiO2", "space_group": "P3_221", "defect": "an interstitial C", "symbol": "C_i", "level": "(+1/0)", "series": ["Capture at the levels of C_i in α-quartz SiO₂", "Capture at the (+1/0) level of C_i in α-quartz SiO₂, alone and with a neighbouring defect", "Capture at the (+1/0) level of interstitials in α-quartz SiO₂", "Capture at the (+1/0) level of interstitial C, in several hosts"], "method": "Every value is calculated by DFT, and not measured, in our plane-wave PAW DFT code. Each is under its method's name: the screened hybrid HSE06; DD-r²SCAN, which is r²SCAN with a share of 1/ε∞ = 0.417 of unscreened exact exchange; the middle-range hybrid HISS; or plain r²SCAN, whose gap is too narrow. The cell has 144 sites, on r²SCAN's lattice, with one mean-value k-point and smooth cutoffs centred on 510 eV (HSE06 and HISS) and 540 eV (DD-r²SCAN and r²SCAN). Each charge's start came from a search of many sites, shapes and spins in r²SCAN and HSE06. HSE06 relaxed those starts. To find two states that a downhill path joins, one charge's structure is then given the other charge and relaxed. Each method relaxed both states at those spins, and followed each along the line through the minima, with closed shells kept unpolarised. Lower electronic states were searched for at both minima's structures, and not at the other points. The points take a looser SCF tolerance than the default, which moved a test's energy by under 0.2 meV. Where the carrier leaves its orbital on the defect, the difference of the two curves is extended as a straight line. Levels have Kumagai and Oba's correction (Phys. Rev. B 89, 195205), and count from that method's own band edges. The ions beyond the cell are added, as a second vibration that a point charge displaces, to the relaxation energies, Huang–Rhys factors, light, barriers and cross-sections. Cross-sections follow Alkauskas, Yan and Van de Walle (Phys. Rev. B 90, 075202), on each method's anharmonic curves. All take HSE06's electron–phonon coupling with the bands within 26 meV of the edge, uncorrected for the cell's charge, and a point charge's Sommerfeld factor at HSE06's harmonic mean mass. That analysis is by our own code. There is no spin–orbit coupling, dispersion term, vibrational entropy or narrowing of the gap by vibrations.", "lab_check": {"result": "This kind missed most of the marks that were set before it was compared with measurements. Only its levels passed. The figures are HSE06's, mostly for Si, Ge and GaN, and no gate oxide or silicon nitride was checked.", "levels": "Passed in HSE06 and DD-r²SCAN, and missed in the other two. 55 of 57 were found, and missed by 0.13 eV on average (10% of the gap), and by up to 0.67. DD-r²SCAN's missed by 0.13, HISS's by 0.18 and r²SCAN's by 0.28. Differences within a host missed by 0.14 eV, which is 90% of their mean size, though those over 0.2 eV had the right sign in 93% of pairs. The only three in oxides (Ga₂O₃ and ZnO) were all about 0.4 eV too shallow (34 to 71% of their depth). HSE06's gaps of GaN and AlN are 8% too narrow, and the other hybrids' 5 to 16% too wide. Oxides' gaps may be further off.", "relaxation_energies": "Missed. 20 were too large by 0.17 eV on average (53% of the measured mean), as an offset and not a factor, and the other hybrids' were larger still. In GaN about 0.07 eV of that comes from how the measured ones are defined. Changes within a host were good to 28%, and those over 0.1 eV had the right sign in 96% of pairs. Ten phonon energies were 37% too low, largely as they leave out the ions beyond the cell.", "light": "Missed. All 16 energies were too low, by 0.45 eV on average (17%; DD-r²SCAN's missed by 12% and HISS's by 11%) and by up to 1.3 in ZnO, though changes over 0.2 eV within a host all had the right sign. Ten widths in GaN were within 11% on average, but their order was unreliable.", "cross_sections": "Missed badly. 30 of 44 got a value. The 16 that release under three times their relaxation energy were off by a median factor of 10, and by up to 10⁵. The other 14 were off by a median factor of about 6,000, and by up to 10¹⁰ or more, nearly all too low, as were all 7 at attractive centres.", "barriers": "Missed. The cross-sections' own had a value for only 11, which missed by 0.02 eV on average, or as much as their size. Of the 16 classical barriers on the curves, 8 were under 0.1 eV, and the rest were 0.12 to 2.3 eV. So a high barrier or a small cross-section here doesn't show that the real capture is slow."}, "known_error": "A random sample, of 69 levels of 25 defects, was repeated in HSE06 in a cell about twice as large, at one k-point. In gaps over 2 eV the levels moved by 0.3% of the gap on average, the relaxation energies by 1.5% of their mean and the barriers by 5% of theirs. In narrower gaps those were 1.3%, 7% and 27%, the last mostly in a few cases. Cross-sections typically moved under twofold, but at worst by over 10⁵ (in Ge). By the later, fuller set of those repeats, about one in nine distances between the minima, and one in seven Huang–Rhys factors, moved by 10% or more. Searching 26 crossings in all coordinates changed their barriers by about 20% of their mean, and lowered 5 by over 0.1 eV. In a small cell, VASP's HSE06 repeated 172 sums of the two relaxation energies to 0.3% of their mean in the wider gaps, and to 0.5% in the narrower. In one more it ended in another electronic state, and was 55% higher. A barrier that rests on an extended curve is rough. Searching 47 defects again, with three times the random moves, found a state that was over 0.1 eV lower at 5 of their 154 stable charges (3%), all in oxides.", "definitions": "Q is the mass-weighted distance along the straight line from the higher charge's minimum (x = 0) to the lower's (x = 1). A charge's relaxation energy is its energy at the other's structure above its own minimum. Its phonon energy is from the cell's curvature along Q about that minimum, and its Huang–Rhys factor counts the phonons in its relaxation. A barrier on the curves is the least classical energy at which the two states meet, with the carrier at its band's edge. Tunnelling or a crossing off the line can make a real activation energy far lower, and a repulsive centre's field adds to it. Marcus's is (released − λ)²/4λ, for the mean relaxation energy λ, where the two are within twofold. A capture is inverted if it releases more than the final charge's relaxation energy. Light's energies are vertical ones, between the level and that band's edge. They're given where they lie in the gap and both charges keep the carrier on the defect, and don't show that it glows. A width is at half height, for a Gaussian. It takes one vibration along the line for all those in the cell, and so is narrower than they would give wherever soft and stiff ones both take part. A cross-section is for direct capture by many phonons alone, into one final structure, and is the coefficient over √(3kT/m), with the density-of-states mass. It leaves out capture through excited or hydrogen-like states, other vibrations, Auger capture and light, so a real one can be far larger. The carrier is taken to be in its band, though many oxides trap holes by themselves. A host's atom between the sites, with an empty site beside it, has sometimes just swung aside by about 1 Å, with its bonds whole. A small v is a vacancy.", "notes_with_values_in_HSE06_unless_they_name_another_method": ["Some of these results are doubtful; see the notes after them."], "band_gap_eV": {"HSE06": 7.82, "DD-r²SCAN": 10.58, "HISS": 8.97, "r²SCAN": 6.61}, "level_above_valence_band_eV": {"HSE06": 2.55, "DD-r²SCAN": 4.25, "HISS": 3.16, "r²SCAN": 1.8}, "distance_between_the_minima_u½Å": {"HSE06": 1.57, "DD-r²SCAN": 1.62, "HISS": 1.62, "r²SCAN": 1.5}, "longest_move_of_an_atom_Å": {"HSE06": 0.12, "DD-r²SCAN": 0.12, "HISS": 0.12, "r²SCAN": 0.11}, "part_of_each_relaxation_energy_from_ions_beyond_the_cell_eV": 0.33, "states": [{"charge": 1, "net_spin_μB": 1, "structure_in_HSE06": "One O lies between the sites, with 1 C at 1.17 Å, 7 O at 2.56 to 3.03 Å and 4 Si at 2.63 to 3.04 Å. One C lies on a 2-fold site of O, with 1 O at 1.17 Å and 2 Si at 1.97 to 2.00 Å. Those two atoms are 1.17 Å apart. Only an atom's twelve nearest neighbours are counted, and others may be as near as the last.", "relaxation_energy_eV": {"HSE06": 1.19, "DD-r²SCAN": 1.27, "HISS": 1.27, "r²SCAN": 1.1}, "phonon_energy_meV": {"HSE06": 53, "DD-r²SCAN": 53, "HISS": 53, "r²SCAN": 53}, "Huang_Rhys_factor": {"HSE06": 19.0, "DD-r²SCAN": 20.0, "HISS": 20.0, "r²SCAN": 17.0}}, {"charge": 0, "net_spin_μB": 0, "structure_in_HSE06": "One O lies between the sites, with 1 C at 1.22 Å, 4 Si at 2.55 to 3.00 Å and 7 O at 2.59 to 3.03 Å. One C lies on a 2-fold site of O, with 1 O at 1.22 Å and 2 Si at 1.87 Å. Those two atoms are 1.22 Å apart. Only an atom's twelve nearest neighbours are counted, and others may be as near as the last.", "relaxation_energy_eV": {"HSE06": 1.31, "DD-r²SCAN": 1.4, "HISS": 1.4, "r²SCAN": 1.25}, "phonon_energy_meV": {"HSE06": 60, "DD-r²SCAN": 61, "HISS": 60, "r²SCAN": 60}, "Huang_Rhys_factor": {"HSE06": 19.0, "DD-r²SCAN": 20.0, "HISS": 20.0, "r²SCAN": 18.0}}], "electron_capture": {"reaction": "C_i(+1) + e⁻ → C_i(0)", "centre": "attractive", "energy_released_eV": {"HSE06": 5.27, "DD-r²SCAN": 6.33, "HISS": 5.81, "r²SCAN": 4.81}, "barrier_rests_on_an_extended_curve_in": "r²SCAN", "barrier_on_the_curves_eV": {"HSE06": "over 2.5", "DD-r²SCAN": "over 2.5", "HISS": "over 2.5"}, "Marcus's_barrier_eV": {"HSE06": "over 2.5", "DD-r²SCAN": "over 2.5", "HISS": "over 2.5", "r²SCAN": "over 2.5"}, "emitted_light_eV": {"HSE06": 3.96, "DD-r²SCAN": 4.93, "HISS": 4.41, "r²SCAN": 3.56}, "its_width_at_0_K_eV": {"HSE06": 0.74, "DD-r²SCAN": 0.76, "HISS": 0.76, "r²SCAN": 0.73}, "absorbed_light_that_frees_the_carrier_eV": {"HSE06": 6.46, "DD-r²SCAN": 7.61, "HISS": 7.08, "r²SCAN": 5.91}, "doubts_on_the_cross_section": "In HSE06 the capture releases over three times its relaxation energy, where one vibration gives far too little, and other routes usually take over. An attractive centre often captures much faster through its hydrogen-like states.", "direct_multiphonon_cross_section_at_300_K_cm²": {"HSE06": "under 1e-24", "DD-r²SCAN": "under 1e-24", "HISS": "under 1e-24", "r²SCAN": "under 1e-24"}, "in_HSE06": {"coupling_eV_per_u½Å": 0.0061, "coupling_taken_at": "C_i(0)", "Sommerfeld_factor_at_300_K": 25.0}}, "hole_capture": {"reaction": "C_i(0) + h⁺ → C_i(+1)", "centre": "neutral", "energy_released_eV": {"HSE06": 2.55, "DD-r²SCAN": 4.25, "HISS": 3.16, "r²SCAN": 1.8}, "Marcus's_barrier_eV": {"HSE06": 0.34, "DD-r²SCAN": 1.58, "HISS": 0.62, "r²SCAN": 0.08}, "emitted_light_eV": {"HSE06": 1.36, "DD-r²SCAN": 2.97, "HISS": 1.89, "r²SCAN": 0.7}, "its_width_at_0_K_eV": {"HSE06": 0.69, "DD-r²SCAN": 0.71, "HISS": 0.71}, "absorbed_light_that_frees_the_carrier_eV": {"HSE06": 3.86, "DD-r²SCAN": 5.65, "HISS": 4.56, "r²SCAN": 3.05}, "direct_multiphonon_cross_section_at_300_K_cm²": {"HSE06": 1.5e-19, "DD-r²SCAN": "under 1e-24", "HISS": 1e-21, "r²SCAN": 1.8e-17}, "in_HSE06": {"coupling_eV_per_u½Å": 0.0043, "coupling_taken_at": "C_i(+1)", "Sommerfeld_factor_at_300_K": 1.0, "coefficient_at_300_K_cm³_per_s": 8.6e-13, "cross_section_cm²": {"150 K": 1.4e-19, "450 K": 2.5e-19}, "its_activation_energy_near_300_K_eV": 0.02}}, "agreement_between_methods": {"the_level_lies": {"in the gap's lower half": "HSE06, DD-r²SCAN, HISS and r²SCAN"}, "the_lower_barrier_on_the_curves_is": {"the hole's": "HSE06, DD-r²SCAN, HISS and r²SCAN"}, "the_electron's_capture_is": {"inverted": "HSE06, DD-r²SCAN, HISS and r²SCAN"}, "the_hole's_capture_is": {"inverted": "HSE06, DD-r²SCAN, HISS and r²SCAN"}, "range_of_λ_among_the_hybrids_as_percent_of_its_mean": 7}, "atoms_in_HSE06": {"orbital_that_takes_the_carrier": "By Löwdin's projections at x = 0.5 and one k-point, which can make like atoms differ, it has 48% on O1 (mostly p), 20% on C1 (mostly p), 8% on Si2 (mostly p) and 8% on Si1 (mostly p), and 0% on the half of the atoms that is furthest from the defect.", "bonds_and_near_distances_that_change_most_Å_from_+1_to_0": ["Si2–C1 2.001 → 1.872", "Si1–C1 1.973 → 1.871", "O1–C1 1.165 → 1.220", "Si1–O3 1.575 → 1.609", "Si2–O4 1.576 → 1.608", "O2–Si2 1.578 → 1.609"], "columns": "atom | place at x = 0, in Å from the defect's middle | move to x = 1, in Å | moments at x = 0 and 1, in μB | Bader charges likewise", "nearest_atoms": ["O1 | -0.55 0.09 0.16 | -0.03 -0.06 0.07 | 0.43 0.00 | -0.98 -1.13", "C1 | 0.55 -0.09 -0.16 | 0.01 -0.03 0.02 | 0.22 0.00 | 0.20 -0.35", "Si1 | 1.87 1.14 0.65 | -0.07 -0.07 -0.04 | 0.10 0.00 | 3.26 3.24", "Si2 | 0.65 -1.59 -1.48 | -0.01 0.09 0.08 | 0.10 0.00 | 3.26 3.24", "O2 | 0.12 -2.77 -0.57 | -0.06 -0.03 -0.07 | 0.02 0.00 | -1.66 -1.67", "O3 | 2.64 0.30 1.74 | 0.02 0.06 0.03 | 0.03 0.00 | -1.66 -1.67", "O4 | 2.15 -1.70 -1.95 | -0.03 -0.07 -0.03 | 0.03 0.00 | -1.66 -1.68"]}, "curves_in_HSE06": {"columns": "x | Q in u½Å | the cell's energy in eV above its own minimum, of C_i(+1) | of C_i(0). Brackets mark a point that the curve leaves out, as one charge's electrons are changing their state there or before it, and a dash one that wasn't obtained.", "points": ["-1.85 | -2.90 | 2.597 | 6.949", "-1.34 | -2.11 | 1.395 | 4.892", "-0.87 | -1.37 | 0.593 | 3.216", "-0.41 | -0.64 | 0.135 | 1.892", "0.00 | 0.00 | 0.000 | 0.979", "0.25 | 0.39 | 0.052 | 0.561", "0.50 | 0.79 | 0.210 | 0.254", "0.75 | 1.18 | 0.478 | 0.065", "1.00 | 1.57 | 0.860 | 0.000", "1.37 | 2.15 | 1.642 | 0.147", "1.74 | 2.74 | 2.695 | 0.609", "2.12 | 3.33 | (3.975) | 1.409", "2.50 | 3.94 | – | 2.608"]}, "host_crystal": {"primitive_cell_Å": ["4.9192 0.0000 0.0000", "-2.4596 4.2602 0.0000", "0.0000 0.0000 5.4160"], "supercell_matrix": [[-2, 1, 0], [-2, -3, 0], [2, 1, 2]], "nearest_image_Å": 13, "means_over_directions_in_r²SCAN": {"optical_permittivity": 2.4, "static_permittivity": 4.5, "mean_longitudinal_optical_phonon_meV": 124}, "masses_of_one_band_and_valley_in_HSE06": {"electron": {"density_of_states": 0.49, "harmonic_mean": 0.49}, "hole": {"density_of_states": 4.2, "harmonic_mean": 3.0}}}, "notes_on_the_results": {"notes_with_values_in_HSE06_unless_they_name_another_method": ["C_i(+1) is never the lowest charge (a negative U), by at least 0.20 eV: +2 and 0 are equal at 2.75 eV from the valence band's edge.", "The search for starts, in HSE06 or r²SCAN, met a state well under its own lowest C_i(+1), at this charge or another, in which the host had rearranged further or another defect had formed. That state wasn't taken as a start.", "A level that involves a strongly relaxed state can depend on the cell. "]}, "run_times": ["HSE06 relaxation and search for lower electronic states in our DFT code, 3 runs (145 atoms): 15 to 19 s each on one H100.", "HSE06 in our DFT code: both charges' relaxations, the points of both curves, and the searches for lower electronic states (145 atoms): 116 s on one H100.", "HSE06 relaxation of the perfect supercell, and band edges in the primitive cell, in our DFT code (144 atoms): 15 s on one H200.", "HSE06 electron–phonon couplings with the band edges in our DFT code (145 atoms): 122 s on one H100.", "DD-r²SCAN in our DFT code: both charges' relaxations, the points of both curves, and the searches for lower electronic states (145 atoms): 168 s on one H100.", "DD-r²SCAN relaxation of the perfect supercell, and band edges in the primitive cell, in our DFT code (144 atoms): 14 s on one H200.", "HISS in our DFT code: both charges' relaxations, the points of both curves, and the searches for lower electronic states (145 atoms): 304 s on one H100.", "HISS relaxation of the perfect supercell, and band edges in the primitive cell, in our DFT code (144 atoms): 24 s on one H200.", "r²SCAN in our DFT code: both charges' relaxations, the points of both curves, and the searches for lower electronic states (145 atoms): 595 s on 32 vCPUs (AMD EPYC 9755).", "r²SCAN relaxation of the perfect supercell, and band edges in the primitive cell, in our DFT code (144 atoms): 10 s on 32 vCPUs (AMD EPYC)."]}